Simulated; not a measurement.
{"formula": "YZn3As3", "space_group": "P6_3/mmc", "property": "Bader charges", "method": {"name": "r²SCAN, with Bader's analysis of the density", "program": "our DFT code", "known_error": "In our tests on over 100 crystals, our DFT code's and VASP's mean charges of an element differed by 0.01 e in the median, and by about 0.3 e at most, in perchlorates, where our DFT code's match a calculation with all the electrons."}, "notes": ["Sites are numbered by element in the order of the structure's list, and are given only where an element's atoms differ by 0.05 e or more.", "A Bader charge is not an oxidation state: in a salt it's usually smaller, and in an alloy it also counts how the atoms share the space.", "Our own script averages the atoms' charges, and gives any maximum of the density on a bond between two like atoms of a non-metal or metalloid to those atoms."], "caution": "The crystal's structure or ground state is in some doubt; see the notes after the results.", "values": {"mean_charges_e": {"Y": 1.83, "Zn": 0.6, "As": -1.21}, "charges_of_unlike_sites_e": {"As1": -0.87, "As2": -1.38}, "mean_basin_volumes_Å3": {"Y": 15.6, "Zn": 15.6, "As": 28.9}}, "structure": {"cell": {"a": 4.11, "c": 20.412}, "sites": [["Y", "2a", 0, 0, 0], ["Zn", "2c", "1/3", "2/3", 0.25], ["Zn", "4f", "1/3", "2/3", 0.6283], ["As", "2d", "1/3", "2/3", 0.75], ["As", "4f", "1/3", "2/3", 0.0841]], "relaxed_in": "r²SCAN", "starting_structure": "a calculated one, made by putting other elements into a structure from the Materials Project or the Crystallography Open Database and relaxing it with the learned potential PET-OMat"}, "ground_state": {"method": "r²SCAN", "program": "our DFT code", "energy_above_hull_meV_per_atom": 0, "magnetic_order": "none"}, "notes_on_the_results": {"notes": ["The remaining notes are on the crystal's structure and ground state.", "Only estimates put some other structures of this formula higher, so one may still be lower. They rest partly on a stored DFT result in our DFT code's r²SCAN+rVV10, shifted by a fit to the scale of our DFT code's r²SCAN, and partly on a structure that a learned potential relaxed, and DFT didn't.", "In r²SCAN, a gap as narrow as this crystal's is often half the real one, or less."]}, "run_times": {"this_property": ["Our DFT code, r²SCAN single point with Bader charges (14 atoms, 162 k-points): 28 s on 4 vCPUs (AMD EPYC)."]}}